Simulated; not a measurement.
{"kind": "the pinning of a ferroelectric domain wall by a point defect", "material": "HfO₂", "phase": "the polar orthorhombic phase (Pca2₁), with its long axis a, its polar and spacer layers of oxygen stacked along b, and its polar axis c. Its non-polar parent is taken as the cubic fluorite", "condition": "on its own relaxed lattice", "wall": "180° wall on (010), with the tetragonal pattern kept and the polar layers in register", "domains": "B is A under the operation (−a,b,−c) about a cation's site of the cubic fluorite. The tetragonal pattern is the oxygen columns' alternating shift along a.", "route": "As the wall moves, each oxygen stays within its own tetrahedron of cations.", "defect": "Al in place of Hf, with a charge of −1", "site": "at (0, 0, 0) of the non-polar parent's cell", "method": "Plane-wave PAW DFT at 0 K, with no applied field and no zero-point energy, in our DFT code, whose builds are named with the runs below. The main method is r²SCAN+rVV10, on whose forces the structures were relaxed. The periodic cell has 216 sites and two walls, and is 45 Å long. Its vectors are held at the clean cell's, midway through a step. The defect repeats every 7.3 Å along the wall, one to 53 Å², and every energy is for that area. A uniform background balances its charge, with no correction. Its images make a charged sheet, whose field can attract a wall that is more polarisable than a domain. One wall was put at 4 places, 5.0 Å apart. At each, the defect began on its own site, wherever the switching had carried that, and its diffusion wasn't searched. Deep in a domain the defect lies 13.8 Å or more from either wall. Each time DFT relaxed it, the learned potential PET-MAD then relaxed 11 shaken copies, and DFT tried the lowest other forms that it found, and those from the wall's other places, if any. PET-MAD also relaxed up to 8 starts each time with one nearby oxygen moved by about 1 Å. DFT tried up to three low forms from those, and any like forms from the other places, short of a hop, which lowered none of the structures. A wall's stated distance leaves out any slide or lean of under a fifth of a step. At its lowest place, the host's moves and any empty site count from a clean cell whose wall lies only about there, which can shift them by 0.1 Å or more. A climbing elastic band joins each place to the next. It began on the clean wall's path, and on another too where PET-MAD found a lower one from other orders of the moving rows. The values in r²SCAN, PBEsol, LDA and HSE06 are single points on the main method's structures, stretched to each one's own lattice, which tend to agree better than separate relaxations would. At this wall the LDA can favour the form halfway through a step, where it usually has no point. So its barriers, which count from a band's ends, can lie far under its highest climbs, as they did by 21 to 69% in three alloys that are rich in Zr. Our DFT code's energies are on a shifted 2×2×1 k-mesh, at a cutoff of 540 eV (510 in HSE06). Its search for lower electronic states was on for each of those points, which were closed shells, without spin.", "numerical_checks": "For 55 cases in AlN, GaN and ZnO, a cell of 1.5 or 2 times the area, with longer columns, changed 54 bindings by 0.012 eV on average (7% of their mean size, and 0.15 eV at most, though some under 0.04 eV rose by half or more), and one by 0.22 eV, or 46% (GaN's N vacancy with a charge of +3, which took another form in the wider cell). But the barrier through the defect, less the clean wall's, fell in 46 of the 47 that have one, on average by about 100% of its mean size, and in nine enough to change its sign. For three defects in PbTiO₃, at 2.25 times the area, those two changes were 27% and 87%. For six at HfO₂'s Pbca wall, at twice the area, they were 7% and 104%, and for a charged vacancy the second changed sign. At another of HfO₂'s (010) walls three bindings fell by 8 to 38%, most for a charged vacancy that had held the wall partway through a step. So barriers, and such bindings, hold only for the cell that is named. Other walls of fluorites, and the niobates, hadn't been compared so. In 16 cases VASP's bindings on the same structures differed by 4% on average. Three times as many shaken copies changed none of 15 defects in AlN, HfO₂ and PbTiO₃ by over 1 meV, but shakes can miss a lower form altogether. Only fluorites can have had such starts, and the method says if they did. ", "series": ["The 180° wall on (010), with the tetragonal pattern kept and the polar layers in register, moving so that each oxygen stays within its own tetrahedron of cations, in HfO₂, on its own relaxed lattice, with a defect at (0, 0, 0) of the non-polar parent's cell, in a supercell of 216 sites, changing the defect", "The 180° wall on (010), with the tetragonal pattern kept and the polar layers in register, moving so that each oxygen stays within its own tetrahedron of cations, in HfO₂, with Al in place of Hf, with a charge of −1, at (0, 0, 0) of the non-polar parent's cell, changing the biaxial strain", "The 180° wall on (010), with the tetragonal pattern kept and the polar layers in register, moving so that each oxygen stays within its own tetrahedron of cations, with Al in place of a cation, with a charge of −1, at (0, 0, 0) of the non-polar parent's cell, in a supercell of 216 sites, changing the crystal"], "lab_check": "No measured wall energy, barrier or binding energy was found for HfO₂ or ZrO₂, so these values are unchecked. Of the first twelve 180° walls calculated in Hf₀.₅Zr₀.₅O₂, the main method's lowest is the one that is locally Pbca, which is the one that has been imaged (PMC8814215). That is a weak test, since earlier calculations agree. A preprint's line scans find more La at two of HfO₂'s walls than in the domains (arXiv:2603.15041), and our mark, set beforehand, was that La paired with a vacancy binds by over 0.05 eV at more than half of the walls. It does so at four of the six that were calculated, one of them by only 0.07 eV, and the other two give no binding, since the vacancy hops. That too is weak, as it tests only a sign, and our rule for telling a hop was settled after those runs.", "doubts": ["Some of these results are doubtful; see the notes after them."], "frame": "The wall lies in the xy plane, with the domain A above it and B below, and a step moves it upwards, so that B grows. From the non-polar parent, A's cations are shifted against its anions towards +x, and B's towards −x, and at a 90° wall both towards +z as well. A row is a line of atoms along x.", "meanings": "The binding energy is how far the lowest of the wall's places lies below the defect deep in the domain that it prefers. It's about zero or negative for a defect that repels the wall. The highest climb is the largest rise from any place to a later one as the wall passes, where steps beyond those calculated are taken to have the clean barrier.", "binding_energy_eV": {"r²SCAN+rVV10": 0.295, "r²SCAN": 0.325, "PBEsol": 0.29, "LDA": 0.297, "HSE06": 0.319}, "energy_deep_in_B_less_that_deep_in_A_eV": {"r²SCAN+rVV10": -0.001, "r²SCAN": 0.0, "PBEsol": -0.001, "LDA": -0.001, "HSE06": 0.001}, "clean_wall's_barrier_eV": {"r²SCAN+rVV10": 0.264, "r²SCAN": 0.282, "PBEsol": 0.234, "LDA": 0.191, "HSE06": 0.254}, "highest_climb_to_pass_the_defect_upwards_and_downwards_eV": {"r²SCAN+rVV10": [0.559, 0.56], "r²SCAN": [0.607, 0.607], "PBEsol": [0.524, 0.525], "LDA": [0.488, 0.49], "HSE06": [0.573, 0.572]}, "agreement": "The methods agree on the sign of the defect's binding energy to the wall, and span 11% of the largest value. The methods agree on the sign of the highest climb to pass the defect, in the harder direction, less the clean wall's barrier, and span 10% of the largest value.", "as_the_wall_passes": {"states": ["defect deep in A", "wall 8.8 Å below the defect", "top of band 1", "wall 1.8 Å below the defect", "top of band 2", "wall 1.3 Å above the defect", "top of band 3", "wall 3.7 Å above the defect", "defect deep in B"], "energies_eV": {"r²SCAN+rVV10": [0.0, -0.013, 0.184, -0.256, -0.067, -0.296, -0.072, -0.095, -0.001], "r²SCAN": [0.0, -0.013, 0.175, -0.259, -0.086, -0.325, -0.091, -0.095, 0.0], "PBEsol": [0.0, -0.012, 0.151, -0.249, -0.074, -0.291, -0.069, -0.094, -0.001], "LDA": [0.0, -0.013, 0.136, -0.299, -0.086, -0.265, -0.072, -0.125, -0.001], "HSE06": [0.0, -0.013, 0.145, -0.28, -0.1, -0.319, -0.105, -0.111, 0.001]}}, "in_r²SCAN+rVV10": {"clean_wall_energy_mJ_per_m2": 420, "single_domain": {"lattice_Å": {"a": 5.231, "b": 5.018, "c": 5.043}, "change_of_polarisation_as_the_wall_passes_by_Berry_phases_µC_per_cm2": 108.0}, "deep_in_A": {"Al in place of Hf": {"distances_to_the_nearest_counter_ions_Å": [1.84, 1.86, 1.95, 1.96, 2.02, 2.61, 2.72, 3.16], "Bader_charge": 2.59}, "furthest_move_of_a_host_atom": "O, by 0.21 Å"}, "deep_in_B": {"Al in place of Hf": {"distances_to_the_nearest_counter_ions_Å": [1.84, 1.86, 1.95, 1.96, 2.02, 2.62, 2.72, 3.16], "Bader_charge": 2.59}, "furthest_move_of_a_host_atom": "O, by 0.21 Å"}, "at_the_lowest_of_the_wall's_places": {"Al in place of Hf": {"distances_to_the_nearest_counter_ions_Å": [1.89, 1.89, 1.93, 1.98, 2.05, 2.06, 3.1, 3.19], "Bader_charge": 2.6}, "furthest_move_of_a_host_atom": "O, by 0.40 Å"}}, "from_the_last_filled_level_to_the_first_empty_one_on_the_k-mesh_deep_in_A_deep_in_B_and_at_the_lowest_place_eV": {"about": "The charged sheet bends the bands across this cell, which can narrow these by 1 eV or more, and in a squat cell its images can widen them. So they're neither the crystal's gap nor a lone defect's level.", "r²SCAN+rVV10": [4.67, 4.67, 4.39], "HSE06": [5.76, 5.76, 5.44], "with_the_walls_and_no_defect": {"r²SCAN+rVV10": 4.94, "HSE06": 6.09}}, "structure_in_r²SCAN+rVV10": {"about": "The atoms within 3.9 Å of the defect at the lowest of the wall's places, in Å from it.", "atoms": ["Al 0.000 0.000 0.000", "O -0.847 0.958 -1.391", "O 1.563 -0.475 -0.952", "O -1.403 -0.509 1.224", "O 0.971 1.404 1.001", "O -0.848 -1.664 -0.839", "O 1.065 -1.142 1.348", "O -1.643 2.058 1.642", "O 1.700 2.184 -1.591", "Hf 2.381 -2.167 0.161", "Hf -0.355 -1.955 2.549", "Hf 2.142 0.453 2.435", "Hf -2.681 -2.200 0.134", "Hf 2.368 0.414 -2.528", "Hf -0.129 -2.492 -2.493", "O 0.434 -0.144 3.540", "O -3.431 -0.489 -0.927", "Hf -2.585 0.430 -2.482", "Hf -0.113 2.694 -2.452", "Hf -2.747 0.423 2.477", "O -0.882 3.591 -0.848", "O 1.622 -3.118 -1.480", "O 3.552 -0.558 1.294", "Hf 2.362 3.031 0.134", "O -1.380 -0.945 -3.517"]}, "notes_on_the_results": {"doubts": ["At 2 of its places the flat wall was no minimum, and all or part of it moved with no barrier."]}, "run_times": ["r²SCAN+rVV10 relaxation of the unit cell in our DFT code, with starts or steps proposed by the learned potential PET-MAD, and its Berry phases (12 atoms): 73 s on 8 vCPUs (AMD EPYC).", "r²SCAN+rVV10 relaxations and elastic bands of a clean wall in our DFT code, with starts or steps proposed by the learned potential PET-MAD (108 atoms): 2,751 s on 8 vCPUs (AMD EPYC).", "r²SCAN+rVV10 single points in our DFT code, with a search for lower electronic states (108 atoms): 905 s on 8 vCPUs (AMD EPYC).", "r²SCAN+rVV10 relaxations and elastic bands of the clean wall in the defect's cell, in our DFT code, with starts or steps proposed by the learned potential PET-MAD (216 atoms): 2,625 s on 32 vCPUs (AMD EPYC).", "r²SCAN+rVV10 relaxations of the defect with the wall at one place, in our DFT code, with starts or steps proposed by the learned potential PET-MAD, 6 runs (216 atoms): 325 to 621 s each on 16 vCPUs (AMD EPYC).", "r²SCAN+rVV10 relaxations in our DFT code, where the defect's forms at the wall's places differed, from each other's (216 atoms): 2,917 s on 16 vCPUs (AMD EPYC).", "a search by the learned potential PET-MAD for forms of the defect with one anion moved far, and r²SCAN+rVV10 relaxations in our DFT code of any low ones, 6 runs (216 atoms): 122 to 603 s each on 16 vCPUs (AMD EPYC, Intel Xeon).", "r²SCAN+rVV10 elastic bands of one step of the wall, in our DFT code, with starts or steps proposed by the learned potential PET-MAD, 3 runs (216 atoms): 1,913 to 2,222 s each on 16 vCPUs (AMD EPYC).", "r²SCAN+rVV10 single points in our DFT code, with a search for lower electronic states, 2 runs (216 atoms): 1,195 to 2,326 s each on 16 vCPUs (AMD EPYC).", "r²SCAN relaxation of the unit cell in our DFT code, with starts or steps proposed by the learned potential PET-MAD, and its Berry phases (12 atoms): 61 s on 8 vCPUs (AMD EPYC).", "r²SCAN single points in our DFT code, with a search for lower electronic states, 2 runs (216 atoms): 1,281 to 2,171 s each on 16 vCPUs (AMD EPYC).", "PBEsol relaxation of the unit cell in our DFT code, with starts or steps proposed by the learned potential PET-MAD, and its Berry phases (12 atoms): 63 s on 8 vCPUs (AMD EPYC).", "PBEsol single points in our DFT code, with a search for lower electronic states, 2 runs (216 atoms): 302 to 535 s each on 16 vCPUs (AMD EPYC).", "LDA relaxation of the unit cell in our DFT code, with starts or steps proposed by the learned potential PET-MAD, and its Berry phases (12 atoms): 55 s on 8 vCPUs (AMD EPYC).", "LDA single points in our DFT code, with a search for lower electronic states, 2 runs (216 atoms): 310 to 606 s each on 16 vCPUs (AMD EPYC).", "HSE06 relaxation of the unit cell in our DFT code, with starts or steps proposed by the learned potential PET-MAD (12 atoms): 63 s on 8 vCPUs (AMD EPYC).", "HSE06 single points in our DFT code, with a search for lower electronic states, 2 runs (216 atoms): 168 to 283 s each on one H200."]}